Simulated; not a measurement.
{"formula": "BaNiP", "space_group": "P2_1/c", "property": "optical response and colour of a metal", "method": {"name": "r²SCAN", "program": "dft", "known_error": "In our tests on 21 metals, its reflectance near 633 nm missed the measured one by 4 percentage points in the median, but by 19 to 28 in copper, TiN and AuAl₂, and in an earlier test by 38 in VN."}, "notes": ["The spectrum is that of independent particles, without local fields or spin–orbit coupling. The free electrons' damping isn't calculated, but taken as 0.1 eV. The transitions between bands are smeared by 0.1 eV, and their lifetimes, which would smooth peaks and dips, are left out.", "A reflectance is a flat surface's at normal incidence, and the colour is that of its mirror reflection in daylight. They and ε are means over polarisations. The film is free-standing and has that mean ε, and the sunlight is AM1.5G. The sphere is far smaller than the wavelength, and a value for a range is a mean over photon energy."], "caution": "Some of these results are doubtful; see the notes after them.", "values": {"unscreened_plasma_energy_of_free_electrons_eV": null, "polarisation_of_plasmon_and_onset": "none, as they are those of the mean ε", "lowest_plasmon_eV": null, "interband_onset_eV": null, "reflectance_percent": {"450 nm": 35, "550 nm": 40, "633 nm": 46, "650 nm": 47}, "permittivity_at_633_nm": {"ε1": 2.4, "ε2": 9.6}, "interband_ε2": {"0.5 eV": 13, "0.75 eV": 19, "1 eV": 28, "1.25 eV": 28, "1.5 eV": 19, "2 eV": 9.5, "3 eV": 8.4, "5 eV": 6.3}, "colour_CIELAB": {"L*": 69, "a*": 7, "b*": 7, "C*": 10}, "sunlight_absorbed_by_an_opaque_piece_percent": 55, "daylight_through_a_10_nm_film_percent": 44, "width_of_hyperbolic_range_eV": 0.0, "absorption_of_a_small_sphere_in_water_um2_per_um3": {"400 to 700 nm": 20, "700 to 1350 nm": 4.3}, "mean_interband_ε2_from_800_to_2500_nm": 23}, "structure": {"cell": {"a": 6.146, "b": 7.39, "c": 7.407, "beta": 126.71}, "sites": [["Ba", "4e", 0.1226, 0.0058, 0.3127], ["Ni", "4e", 0.499, 0.1186, 0.1167], ["P", "4e", 0.4846, 0.6738, 0.6675]], "relaxed_in": "r²SCAN", "starting_structure": "a calculated one from the Open Quantum Materials Database"}, "ground_state": {"method": "r²SCAN", "program": "dft", "energy_above_hull_meV_per_atom": 0, "magnetic_order": "none"}, "notes_on_the_results": {"notes": ["In this method it is a semimetal, whose few free carriers depend on how the Fermi level is smeared. Their plasma energy comes out about 0.4 eV (0.6 along c, 0.3 along b and 0.2 perpendicular to the bc plane), which is too rough to count as a value, and the plasmon gets none either.", "Up to 8 eV, the mean ε₂ of the transitions between bands has local peaks of 29 at 1.1 eV and 6.8 at 5.4 eV. It is already over 1 at 0.3 eV, the lowest energy that is looked at, so no onset is given.", "At 633 nm, by axis, ε is −3.4 + 11i along c, −3.3 + 11i along b and 14 + 6.3i perpendicular to the bc plane. Depending on the polarisation, the reflectance runs from 36 to 51%, a contrast of 15 points.", "Between 0.5 and 5 eV, a small sphere of it in water absorbs with its most prominent peak at 2.32 eV, where its cross-section for each volume is 23 μm² per μm³ and ε is −0.35 + 7.0i for the polarisation that absorbs most. By 5 eV that cross-section has risen further, to 49. The sphere's plasmon needs ε₁ near −3.5 and a small ε₂.", "From 1.35 eV to 2.34 eV, ε₁ is negative for one polarisation and positive for another, and that is the widest of several such stretches. But to count as hyperbolic it has to be larger in size than ε₂ in both, and no such range is 0.05 eV wide. Within that stretch it comes nearest at 1.68 eV, where ε is −8.6 + 16i along b and 12 + 2.4i perpendicular to the bc plane.", "The remaining notes are on the crystal's structure and ground state.", "The ground state's bands, in r²SCAN, touch or overlap only slightly, and that functional can close a real gap."]}, "run_times": {"this_property": ["r²SCAN single point with independent-particle optics (12 atoms, 210 k-points, 105-point k-mesh for the optics, 183 bands, k·p interpolation between the k-points): 78 s on 16 vCPUs (AMD EPYC)."]}}